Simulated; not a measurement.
{"material": "amorphous Sn₇₉Al₂₁ oxide", "nominal_atomic_percent": {"Al": 7.25, "O": 65.46, "Sn": 27.29}, "how_its_cells_were_made": "The learned potential PET-MAD-S 1.6 cooled 6 melts of about 100 atoms (starting temperature 3200 to 3700 K) at 71 to 81 K/ps, with its pressure corrected to DFT's, to 45% of their starting temperature, and then to 300 K in a few ps. VASP, in r²SCAN+rVV10 without spin, then relaxed each glass's atoms and volume at 0 K. Springs kept the hot anions from pairing. So fast a quench leaves more disorder than a real glass has, and the composition may really crystallise or unmix.", "cell": "Number 4 of 6. One cell's values scatter about the glass's.", "atoms_in_the_cell": {"Al": 6, "O": 63, "Sn": 27}, "structure": {"method": "A learned potential's quench, last relaxed in r²SCAN+rVV10 by our DFT code.", "cubic_cell_side_angstrom": 10.588, "positions_angstrom": {"Al": [[9.54, 9.57, 3.71], [3.07, 7.67, 5.75], [3.18, 5.5, 4.17], [5.38, 10.58, 1.01], [4.42, 3.53, 6.26], [6.46, 9.64, 9.35]], "O": [[5.2, 0.92, 2.62], [3.49, 4.7, 0.5], [3.83, 7.18, 4.11], [3.81, 9.63, 0.74], [8.4, 6.81, 1.83], [7.12, 7.52, 4.26], [5.36, 6.65, 1.81], [3.05, 7.27, 0.18], [2.61, 3.39, 6.13], [5.36, 3.19, 9.94], [5.99, 5.95, 9.57], [2.62, 3.94, 3.53], [7.17, 4.39, 3.68], [0.88, 1.0, 5.93], [10.5, 10.52, 2.56], [6.51, 9.23, 0.55], [2.01, 6.31, 2.54], [8.11, 9.67, 2.68], [10.4, 1.46, 8.44], [3.99, 9.22, 5.89], [5.85, 7.17, 6.47], [4.99, 3.58, 2.15], [1.39, 9.45, 10.45], [10.36, 8.05, 3.94], [6.27, 10.41, 5.18], [8.7, 6.16, 9.2], [8.57, 7.52, 6.77], [3.17, 1.51, 0.48], [3.01, 0.01, 8.42], [5.64, 2.48, 5.14], [9.08, 9.66, 5.42], [7.71, 2.2, 8.11], [7.19, 1.36, 0.77], [4.73, 4.88, 5.01], [7.05, 10.02, 7.67], [9.3, 3.52, 10.07], [7.3, 4.3, 0.75], [9.82, 4.59, 2.09], [4.0, 4.86, 7.59], [8.77, 10.03, 10.23], [0.06, 6.64, 0.77], [10.43, 3.92, 7.32], [0.3, 6.46, 7.1], [7.55, 4.79, 6.47], [5.43, 0.47, 9.79], [10.55, 2.9, 4.73], [5.25, 9.01, 2.81], [2.3, 2.73, 8.71], [4.87, 2.12, 7.39], [3.05, 7.49, 7.79], [8.29, 2.09, 2.91], [2.05, 1.63, 2.75], [3.29, 0.96, 5.14], [1.26, 3.73, 0.89], [0.21, 1.16, 0.36], [0.5, 9.4, 7.71], [2.66, 9.52, 2.99], [5.15, 8.5, 8.93], [9.68, 5.54, 4.55], [2.31, 6.03, 5.62], [8.28, 1.83, 5.6], [1.2, 5.06, 9.2], [1.62, 8.72, 5.58]], "Sn": [[4.0, 1.84, 9.19], [4.47, 10.26, 4.16], [1.86, 2.33, 4.61], [5.43, 4.99, 0.6], [4.9, 6.6, 8.14], [7.18, 8.78, 6.0], [6.53, 5.76, 5.06], [3.03, 3.11, 1.72], [8.89, 0.56, 1.42], [1.81, 0.08, 1.5], [1.86, 4.97, 7.29], [6.3, 2.55, 3.23], [6.92, 8.05, 2.19], [3.62, 7.87, 2.17], [10.4, 6.43, 2.86], [0.6, 2.94, 9.72], [10.39, 8.18, 6.18], [7.33, 2.76, 9.94], [9.11, 5.57, 7.39], [9.09, 3.79, 3.75], [1.78, 5.72, 0.42], [3.22, 8.87, 9.5], [8.96, 5.42, 0.38], [9.9, 2.1, 6.62], [10.49, 10.28, 9.36], [6.62, 1.33, 6.62], [2.31, 10.34, 6.57]]}}, "density": {"method": "The volume that VASP's r²SCAN+rVV10 gave after the learned potential's quench.", "known_error": "It was 4% from the measured density (root mean square) in 45 oxide glasses and dense films.", "g_per_cm3": 6.12}, "thermal_conductivity": {"method": "Calculated by the harmonic theory of Allen and Feldman, in r²SCAN+rVV10 without spin, by our plane-wave PAW DFT code. That relaxed the cell's atoms again at its volume, to 0.003 eV/Å, and found its force constants by perturbation theory, at 500 eV and Γ. They were interpolated to 4×4×4 wavevectors, with the long-ranged forces of the Born charges. A mode's diffusivity sums its couplings to the others by the heat flux, and we gave that sum's delta function a Gaussian's standard deviation of 1.2 meV, which is four spacings of the lower half of the modes. The modes have Bose–Einstein statistics, and the structure is frozen at every temperature. Anharmonicity, the long free paths of sound waves, any electrons' heat and a film's interfaces are left out.", "known_error": "It usually reads low, and it failed its check on films. For about 55 bulk oxide glasses at room temperature, it gave a median 0.8 of the measured value, and 0.65 to 1.1 for eight in ten. About a quarter of those were measured as diffusivities, which we multiplied by our own heat capacities. For 19 oxide and nitride films the median was 0.8 too, but that range was 0.5 to 1.6, and it predicted the changes between one laboratory's films no better than assuming none. In–Zn and In–Ga–Zn oxides read 0.45 to 0.75, and no oxide of Hf or Zr could be checked. Other temperatures are nearly unchecked, and the cold values can be much lower still, as Si₃N₄'s was at 100 K.", "cautions": ["Some of these results are doubtful; see the notes after them."], "at_300_k_w_per_m_k": 0.855, "along_x_y_and_z_at_300_k_w_per_m_k": [0.838, 0.847, 0.879], "by_temperature_w_per_m_k": {"100 K": 0.451, "150 K": 0.607, "200 K": 0.718, "250 K": 0.797, "300 K": 0.855, "400 K": 0.927, "500 K": 0.968, "600 K": 0.992}, "notes_on_the_results": {"cautions": ["In this cell, some interpolated modes away from Γ are imaginary, and are left out."]}}, "dielectric_response": {"method": "Perturbation theory in r²SCAN+rVV10 by our DFT code, on a shifted 2×2×2 mesh, with the ions' part from the harmonic modes at Γ. One soft mode can dominate that part in a cell.", "known_error": "These weren't themselves checked against measurements. In 356 oxide cells both constants were a median 2% above those of a method in VASP, whose static constant erred by about 25% against measured oxides. That one was 1.6 to 1.8 times too high for five of nine films with much La or Zr, and only 0.4 to 0.6 of the four highest measured constants, those of Nb₂O₅, SrTa₂O₆, LaLuO₃ and a bismuth borate.", "electronic_dielectric_constant": 4.06, "static_dielectric_constant": 14.4, "mean_born_charges_e": {"Al": 3.02, "O": -2.04, "Sn": 4.1}}, "run_times": ["r²SCAN+rVV10 relaxation, perturbation theory with a field and Allen–Feldman sums in our DFT code (96 atoms): 663 s on 16 vCPUs (AMD EPYC)."]}